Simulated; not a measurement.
{"formula": "CsNa2TeCl", "space_group": "Cmcm", "property": "effective masses", "method": {"name": "r²SCAN+rVV10 without spin–orbit coupling or phonons, as the bare bands' conductivity masses, averaged over each edge's carriers at 300 K", "program": "The DFT code and BoltzTraP2 26.3.1", "known_error": "In our tests against HSE06 with spin–orbit coupling, r²SCAN's mean masses were 8% off for the electrons of 12 semiconductors and 13% off for the holes of nine, which were mostly too light."}, "notes": ["A carrier's mass is the harmonic mean over directions.", "The distance to the next band is the least at one k-point, among the states within 0.1 eV of the edge.", "Spin–orbit coupling on its heavy atoms can change the masses markedly.", "Values are capped at 50 mₑ. A heavier mass is only rough, and the interpolation's noise can make it far too light.", "Coordinates of k are in the reciprocal axes of the conventional cell.", "The remaining notes are on the crystal's structure and ground state.", "The gap in r²SCAN+rVV10 is typically 20 to 30% too narrow, by our tests.", "With spin–orbit coupling a gap in r²SCAN+rVV10 is usually too narrow, so it needn't be nearer the real one than the gap without."], "structure": {"cell": {"a": 5.022, "b": 14.948, "c": 8.919}, "sites": [["Cs", "4c", 0, 0.4472, 0.25], ["Na", "8f", 0, 0.1743, 0.0593], ["Te", "4c", 0, 0.7251, 0.25], ["Cl", "4a", 0, 0, 0]], "relaxed_in": "r²SCAN+rVV10", "starting_structure": "a calculated one from the Alexandria database"}, "values": {"electron_mass_mₑ": 0.3, "electron_masses_by_direction_mₑ": {"along c": 0.25, "along a": 0.29, "along b": 0.4}, "electron_density_of_states_mass_mₑ": 0.3, "effective_density_of_conduction_states_at_300_K_per_cm3": 4.1e+18, "conduction_bottom_at": "Γ", "distance_to_the_next_conduction_band_eV": 1.23, "hole_mass_mₑ": 1.3, "hole_masses_by_direction_mₑ": {"along a": 0.53, "along c": 2.7, "along b": "over 50"}, "hole_density_of_states_mass_mₑ": 2.8, "effective_density_of_valence_states_at_300_K_per_cm3": 1.2e+20, "valence_top_at": "zone-boundary point k = (0, 1, 0)", "distance_to_the_next_valence_band_eV": 0.04}, "ground_state": {"method": "r²SCAN+rVV10", "program": "dft", "energy_above_hull_meV_per_atom": 13, "magnetic_order": "none"}, "notes_on_the_results": {"notes": ["Holes, whose edge lies at the zone-boundary point k = (0, 1, 0): 0.53 mₑ along a, 2.73 along c and 61 along b, with a harmonic mean of 1.33. Their density-of-states mass, with all bands and valleys, is 2.81 mₑ. At the edge's own wavevector, the next band lies 0.15 eV lower. Among the states within 0.1 eV of the edge, that vertical distance falls to about 0.04 eV."]}, "run_times": {"this_property": ["r²SCAN+rVV10 single point with band energies (10 atoms, 45 k-points, bands at 34 k-points): 18 s on 4 vCPUs (Intel Xeon).", "r²SCAN+rVV10 single point with band energies, 5 runs (10 atoms, 45 k-points): from 12 s (bands at 180 k-points) to 22 s (bands at 248 k-points) on 16 vCPUs (Intel Xeon), summing to 80 s.", "BoltzTraP2, band interpolation and Boltzmann transport (10 atoms, 6 bands, 679 irreducible k-points): 14 s on 4 vCPUs (AMD EPYC).", "Together these used 23 vCPU-minutes."]}}